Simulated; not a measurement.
{"formula": "Sc2ZrNi3Al3", "space_group": "Amm2", "property": "plasma frequency and Fermi velocity", "method": {"name": "r²SCAN", "program": "The DFT code and BoltzTraP2 26.3.1", "known_error": "In our tests on 28 metals, its plasma frequencies missed the measured ones by 13% in the median and were mostly too high, most of all in the magnets Fe and FeSn, at 1.7 and 2.6 times the measured."}, "notes": ["BoltzTraP2 interpolated the bands from 253 irreducible k-points. The sums over the Fermi surface are at 300 K, without spin–orbit coupling. The plasma frequency is Drude's, unscreened. All electrons are taken to have one mean free path λ, which isn't calculated. Correlations that make electrons heavier are left out."], "values": {"plasma_frequency_eV": 3.72, "rms_fermi_velocity_1e5_m_per_s": 3.67, "resistivity_times_mean_free_path_1e-16_ohm_m2": 14.7, "lowest_plasma_frequency_eV": 2.74, "highest_plasma_frequency_eV": 5.14, "resistivity_times_mean_free_path_along_best_axis_1e-16_ohm_m2": 8.22, "resistivity_times_mean_free_path_along_worst_axis_1e-16_ohm_m2": 25.3}, "structure": {"cell": {"a": 3.447, "b": 11.936, "c": 6.888}, "sites": [["Sc", "4d", 0, 0.2059, 0], ["Zr", "2a", 0, 0, 0.3796], ["Ni", "2a", 0, 0, 0.7913], ["Ni", "4e", 0.5, 0.1648, 0.2962], ["Al", "2b", 0.5, 0, 0.0402], ["Al", "4e", 0.5, 0.1254, 0.6699]], "relaxed_in": "r²SCAN", "starting_structure": "a calculated one from the Open Quantum Materials Database"}, "ground_state": {"method": "r²SCAN", "program": "dft", "energy_above_hull_meV_per_atom": 3, "magnetic_order": "none"}, "notes_on_the_results": {"notes": ["The plasma frequency is 5.14 eV along a, 2.75 along c and 2.74 along b, with a root mean square of 3.72. On their own k-mesh, these sums have 0.62 states per eV and atom at the Fermi level.", "The resistivity times λ is 8.22 × 10⁻¹⁶ Ω m² along a, 23.4 along c and 25.3 along b, with a harmonic mean of 14.7."]}, "run_times": {"this_property": ["r²SCAN single point with band energies (9 atoms, 360 k-points, bands at 100 k-points): 32 s on 4 vCPUs (AMD EPYC).", "r²SCAN single point with band energies, 2 runs (9 atoms, 360 k-points): 13 s (bands at 253 k-points) and 18 s (bands at 320 k-points) on 16 vCPUs (AMD EPYC).", "BoltzTraP2, band interpolation and Boltzmann transport, 2 runs (9 atoms, 6 bands): 4 s (100 irreducible k-points) and 4 s (253 irreducible k-points) on 4 vCPUs (AMD EPYC).", "Together these used 11 vCPU-minutes."]}}